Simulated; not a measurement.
{"formula": "LiTlCe2S4", "space_group": "Cmcm", "property": "effective masses", "method": {"name": "r²SCAN+rVV10 without spin–orbit coupling or phonons, as the bare bands' conductivity masses, averaged over each edge's carriers at 300 K", "program": "The DFT code and BoltzTraP2 26.3.1", "known_error": "We have no test on magnets or on bands as narrow as its holes', whose masses depend strongly on the functional, and whose real carriers often hop as small polarons."}, "notes": ["A carrier's mass is the harmonic mean over directions.", "The distance to the next band is the least at one k-point, among the states within 0.1 eV of the edge.", "The masses are averaged over magnetic domains.", "Spin–orbit coupling on its heavy atoms can change the masses markedly.", "The moments are held in their order, which a real crystal may have lost at 300 K. Another order, even of nearly the same energy, can halve or double a heavy mass.", "Values are capped at 50 mₑ. A heavier mass is only rough, and the interpolation's noise can make it far too light.", "The remaining notes are on the crystal's structure and ground state.", "r²SCAN leaves the 4f electron of trivalent Ce at the Fermi level, which can make an insulator a metal. A partly filled 4f shell has several states in r²SCAN, and a calculation can end in one that is up to 0.1 eV per atom above the lowest.", "Beside the open 4f shell of trivalent Ce, Eu or Yb, the gap in r²SCAN+rVV10 usually opens at the 4f levels, and was 4 to 8 times too narrow in our tests on five oxides.", "r²SCAN+rVV10 can choose the wrong magnetic order, or give one to a crystal that really has none."], "caution": "Some of these results are doubtful; see the notes after them.", "values": {"electron_mass_mₑ": 1.3, "electron_masses_by_direction_mₑ": {"along a": 0.7, "along b": 1.2, "along c": 36}, "electron_density_of_states_mass_mₑ": 2.0, "effective_density_of_conduction_states_at_300_K_per_cm3": 7.4e+19, "distance_to_the_next_conduction_band_of_its_spin_eV": 0.0, "hole_mass_mₑ": "over 50", "hole_masses_by_direction_mₑ": {"along b": 29, "along a": "over 50", "along c": "over 50"}, "hole_density_of_states_mass_mₑ": 24, "effective_density_of_valence_states_at_300_K_per_cm3": 3e+21, "distance_to_the_next_valence_band_of_its_spin_eV": 0.0}, "structure": {"cell": {"a": 4.176, "b": 13.813, "c": 14.265}, "sites": [["Li", "4c", 0, 0.1673, 0.25], ["Tl", "4c", 0, 0.898, 0.25], ["Ce", "8f", 0, 0.3664, 0.5602], ["S", "4a", 0, 0, 0], ["S", "4c", 0, 0.5744, 0.25], ["S", "8f", 0, 0.2615, 0.1102]], "relaxed_in": "r²SCAN+rVV10", "starting_structure": "a calculated one, made by putting other elements into a structure from the Materials Project or the Crystallography Open Database and relaxing it with the learned potential PET-OMat"}, "ground_state": {"method": "r²SCAN+rVV10", "program": "dft", "energy_above_hull_meV_per_atom": 26, "magnetic_order": "antiferromagnetic", "kind_of_order_is_decided_in_this_method": false}, "notes_on_the_results": {"notes": ["Holes: 29.3 mₑ along b, 290 along a and 1900 along c, with a harmonic mean of 79. Their density-of-states mass, with all bands and valleys, is 24.1 mₑ. At the edge's own wavevector, the next band of its spin lies 0.01 eV lower. Among the states within 0.1 eV of the edge, that vertical distance falls to zero.", "The gap of these bands, 0.43 eV, is well under HSE06's, 2.43, so their edges may be other states than the real ones, or have other shapes.", "The conduction band may be cerium's 4f, which r²SCAN misplaces.", "The magnetic cell is twice as large as the crystal's primitive cell. That folds the bands, so the next band can be the same one, brought from another wavevector.", "The remaining notes are on the crystal's structure and ground state.", "The magnetic order is undecided, since the lowest states are too close to rank with confidence.", "The magnetic order is in doubt, since the runs that ranked the orders may have filled the orbitals differently."]}, "run_times": {"this_property": ["r²SCAN+rVV10 single point with band energies, 5 runs (32 atoms, 48 k-points, spin-polarised): from 9.0 min (bands at 320 k-points) to 23 min (bands at 176 k-points) on 16 vCPUs, summing to 72 min.", "BoltzTraP2, band interpolation and Boltzmann transport (32 atoms, 14 bands, 354 irreducible k-points): 4 s on 4 vCPUs (AMD EPYC).", "Together these used 19 vCPU-hours."]}}